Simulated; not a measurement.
{"formula": "Sc2RhIrAl4", "space_group": "Amm2", "property": "Bader charges", "method": {"name": "r²SCAN, with Bader's analysis of the density", "program": "our DFT code", "known_error": "In our tests on over 100 crystals, our DFT code's and VASP's mean charges of an element differed by 0.01 e in the median, and by about 0.3 e at most, in perchlorates, where our DFT code's match a calculation with all the electrons."}, "notes": ["Sites are numbered by element in the order of the structure's list, and are given only where an element's atoms differ by 0.05 e or more.", "A Bader charge is not an oxidation state: in a salt it's usually smaller, and in an alloy it also counts how the atoms share the space.", "Our own script averages the atoms' charges, and gives any maximum of the density on a bond between two like atoms of a non-metal or metalloid to those atoms.", "Electrons between the atoms, as in an electride, count as an atom's unless the density has a maximum there.", "The values leave out spin–orbit coupling."], "structure": {"cell": {"a": 6.979, "b": 4.119, "c": 9.525}, "sites": [["Sc", "2a", 0, 0, 0], ["Sc", "2b", 0.5, 0, 0.1387], ["Rh", "2a", 0, 0, 0.2789], ["Ir", "2b", 0.5, 0, 0.8559], ["Al", "4c", 0.1964, 0, 0.714], ["Al", "4c", 0.3022, 0, 0.4216]], "relaxed_in": "r²SCAN", "starting_structure": "a calculated one from the Open Quantum Materials Database"}, "values": {"mean_charges_e": {"Sc": 1.6, "Rh": -3.7, "Ir": -4.3, "Al": 1.2}, "charges_of_unlike_sites_e": {"Al1": 1.17, "Al2": 1.23}, "mean_basin_volumes_Å3": {"Sc": 11.5, "Rh": 32.6, "Ir": 36.2, "Al": 11.3}}, "ground_state": {"method": "r²SCAN", "program": "our DFT code", "energy_above_hull_meV_per_atom": 70, "magnetic_order": "none"}, "run_times": {"this_property": ["Our DFT code, r²SCAN single point with Bader charges (8 atoms, 800 k-points): 43 s on 4 vCPUs (AMD EPYC)."]}}